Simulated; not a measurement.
{"formula": "LaMg2AuIn", "space_group": "I4mm", "property": "orbital make-up of the electronic states", "method": {"name": "r²SCAN, with Löwdin's projections of the states", "program": "our DFT code", "known_error": "In our tests on 61 crystals, our DFT code and VASP agreed within 0.05 eV on a centre and 1 point on a share nine times in ten, but another choice of orbitals often changes a share by 10 to 60% of itself, and typically moves a centre by 0.1 eV, or by 0.3 for an early metal's d and 0.7 for a metal's p."}, "notes": ["Our DFT code projects the states on free atoms' orbitals, made orthogonal by Löwdin's method, and our own script averages over energy, so counts and shares are approximate.", "A shell's centre is the mean energy of the middle 80% of its filled states, over all its element's atoms, and its marks are the means around their 10% and 90% points. Its count includes its share of the bonds, so a formally empty shell has one too.", "Energies are from the Fermi level, and states are counted down to −12 eV, or −17 for La 5d, In 5s and In 5p. A shell may have gaps between its marks, so its centre is a mean and needn't be a level. Weight in a distant band can pull a mark far out, and the centre too.", "Densities of states are of both spins, and are converged to about 5%, except beside narrow peaks and in dips. Those at the Fermi level are averaged over about 0.1 eV, so beside a steep edge they take in its tail.", "The rest of the states lies in shells that aren't named, such as most elements' outer s, or in no orbital, as between the atoms. Most metals' empty p shells aren't projected on, so their neighbours' counts and shares take in part of that weight.", "The d shell of La is wide enough to take in part of the neighbours' states, so its weight in the filled states and at the Fermi level can be too high.", "The f shell of La is empty in the free atom, so its count is mixed in from other states, and its weight in the filled states and at the Fermi level depends much on the projection.", "These states are calculated without spin–orbit coupling, which would split Au 5d and In 5p."], "values": {"filled_shells": {"La 5d": {"electrons_per_atom": 2.2, "centre_eV": -1.78, "lower_mark_eV": -5.5, "upper_mark_eV": -0.2}, "La 4f": {"electrons_per_atom": 0.1, "centre_eV": -1.26, "lower_mark_eV": -4.7, "upper_mark_eV": -0.1}, "Au 5d": {"electrons_per_atom": 9.7, "centre_eV": -4.86, "lower_mark_eV": -5.2, "upper_mark_eV": -4.4}, "In 5s": {"electrons_per_atom": 1.4, "centre_eV": -5.57, "lower_mark_eV": -7.1, "upper_mark_eV": -2.2}, "In 5p": {"electrons_per_atom": 3.0, "centre_eV": -1.7, "lower_mark_eV": -4.6, "upper_mark_eV": -0.2}}, "states_at_the_fermi_level_per_eV_per_atom": 0.8, "mean_states_per_eV_per_atom_in_ranges_from_the_fermi_level": {"−1.5 to 0 eV": 0.57, "−0.3 to 0 eV": 0.73, "0 to 0.3 eV": 0.65, "0 to 1.5 eV": 0.57}, "shares_at_the_fermi_level_percent": {"La 5d": 38, "In 5p": 31, "La 4f": 3, "Au 5d": 2, "In 5s": 1, "the rest": 24}, "states_at_the_fermi_level_per_eV_per_atom_of_its_element": {"La 5d": 1.51, "La 4f": 0.14, "Au 5d": 0.088, "In 5s": 0.044, "In 5p": 1.25}}, "structure": {"cell": {"a": 4.47, "c": 12.472}, "sites": [["La", "2a", 0, 0, 0], ["Mg", "4b", 0, 0.5, 0.2393], ["Au", "2a", 0, 0, 0.612], ["In", "2a", 0, 0, 0.3919]], "relaxed_in": "r²SCAN", "starting_structure": "a calculated one from the Open Quantum Materials Database"}, "ground_state": {"method": "r²SCAN", "program": "our DFT code", "energy_above_hull_meV_per_atom": 49, "magnetic_order": "none"}, "notes_on_the_results": {"notes": ["Within 1.5 eV of the Fermi level the density of states, per eV and atom and averaged over about 0.1 eV, is highest (1.07) at the upper end of that range. Within 1.5 eV of the Fermi level it is lowest (0.34) at +0.75 eV."]}, "run_times": {"this_property": ["Our DFT code, r²SCAN single point with density of states (5 atoms, 9×9×9 k-mesh, 16×16×16 k-mesh for the density of states): 19 s on 16 vCPUs (AMD EPYC)."]}}